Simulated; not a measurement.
{"formula": "Ca2FeAuN", "space_group": "P4/mmm", "property": "relaxed structure and formation energy", "method": {"name": "r²SCAN", "program": "dft", "known_error": "On magnetic metals in our tests, it missed measured formation enthalpies by 0.08 eV per atom and volumes by 2% on average. Its competing phases and elements may have used any of our builds. Put on one zero, their energies agreed within 0.13 meV per atom in nine of ten, but about one magnetic run in fifty ended in another state."}, "notes": ["A learned potential took the relaxation's first steps, and DFT finished it. No distortion of lower symmetry was looked for, except any that an order of spins or orbitals brings, so the crystal may be unstable against one.", "The values with spin–orbit coupling rest on a further run, with no atom moved and the spins started along c. All the others leave it out.", "The hull is built from a list of measured and predicted phases of these elements, in the same method. Most of those were relaxed by a learned potential and then loosely by DFT, which in a few left the potential's cell as it was.", "In our tests the cohesive energies of 22 transition metals missed by 0.4 eV per atom on average, and a compound carries its elements' errors in proportion.", "The states at the Fermi level are averaged over about 0.1 eV.", "Our list of phases has no other structure of this formula, so none was compared.", "r²SCAN can give a metal moments that are too large, or that the real one lacks, and can choose the wrong order.", "r²SCAN puts the magnetic metals Cr, Fe and Co too low in energy beside many of their compounds, so this crystal's energy above the hull may be too high."], "structure": {"cell": {"a": 5.023, "c": 3.654}, "sites": [["Ca", "2e", 0, 0.5, 0.5], ["Fe", "1a", 0, 0, 0], ["Au", "1c", 0.5, 0.5, 0], ["N", "1b", 0, 0, 0.5]], "relaxed_in": "r²SCAN", "before_relaxation": {"source": "a calculated one from the Alexandria database", "space_group": "P4/mmm", "cell": {"a": 5.074, "c": 3.559}, "sites": [["Ca", "2e", 0, 0.5, 0.5], ["Fe", "1a", 0, 0, 0], ["Au", "1c", 0.5, 0.5, 0], ["N", "1b", 0, 0, 0.5]]}}, "values": {"formation_energy_eV_per_atom": -0.737, "energy_above_hull_meV_per_atom": 52, "cohesive_energy_eV_per_atom": 4.15, "band_gap_eV": 0.0, "states_at_fermi_level_per_eV_per_atom": 0.78, "unenhanced_sommerfeld_coefficient_mJ_per_K2_per_mol_of_atoms": 1.84, "density_g_per_cm3": 6.25, "volume_Å3_per_atom": 18.43, "magnetic_order": "antiferromagnetic", "kind_of_order_is_decided_in_this_method": true, "net_moment_μB_per_formula_unit": 0.0, "formation_energy_with_spin_orbit_eV_per_atom": -0.741, "band_gap_with_spin_orbit_eV": 0.0, "states_at_fermi_level_with_spin_orbit_per_eV_per_atom": 0.74, "dimensions_of_bonding": 3, "is_polar": false, "nearest_neighbours_Å": {"Fe–N": 1.83, "Ca–N": 2.51, "Ca–Au": 3.11}, "neighbours": {"Ca": "2 N at 2.51 Å (180° apart), 4 Fe at 3.11 Å and 4 Au at 3.11 Å", "Fe": "2 N at 1.83 Å (180° apart), 8 Ca at 3.11 Å and 4 Au at 3.55 Å", "Au": "8 Ca at 3.11 Å and 4 Fe at 3.55 Å", "N": "2 Fe at 1.83 Å (180° apart) and 4 Ca at 2.51 Å [NFe₂Ca₄ octahedron]"}, "shortest_distances_of_other_pairs_Å": {"Ca–Ca": 3.55, "Fe–Fe": 3.65, "Au–Au": 3.65}, "lowest_mixture_of_other_formulas": [{"formula": "Ca2FeN2", "space_group": "C2/m", "share_of_atoms": 0.5, "formation_energy_eV_per_atom": -0.897, "structure_is_from": "the Materials Project"}, {"formula": "CaAu", "space_group": "P2_1/m", "share_of_atoms": 0.4, "formation_energy_eV_per_atom": -0.853, "structure_is_by_analogy": true}, {"formula": "Fe", "share_of_atoms": 0.1}], "energy_above_that_mixture_meV_per_atom": 52}, "notes_on_the_results": {"notes": ["The formation energy is relative to fcc Ca, ferromagnetic bcc Fe, fcc Au and N₂ molecules."]}, "run_times": {"relaxation_and_ground_state": ["The learned potential PET-OMat, first guess at the structure, which DFT may not use (5 atoms): 8 s on 4 vCPUs (Intel Xeon).", "r²SCAN single point, 12 runs: from 6 s (5 atoms, 350 k-points, light settings) to 27 s (5 atoms, 882 k-points, spin-polarised) on 4 vCPUs (Intel Xeon), summing to 3.1 min.", "r²SCAN single point, 8 runs (spin-polarised): from 9 s (20 atoms, 96 k-points, light settings) to 57 s (20 atoms, 256 k-points) on 16 vCPUs, summing to 2.7 min.", "r²SCAN relaxation (5 atoms, 432 k-points, spin-polarised, 6 steps): 31 s on 4 vCPUs (Intel Xeon).", "r²SCAN relaxation, 6 runs (spin-polarised): from 9 s (10 atoms, 200 k-points, 4 steps) to 1.7 min (20 atoms, 96 k-points, 6 steps) on 16 vCPUs, summing to 4.0 min.", "r²SCAN single point with band energies (10 atoms, 8×8×8 k-mesh, bands at 145 k-points, spin-polarised): 21 s on 16 vCPUs (AMD EPYC).", "r²SCAN single point with density of states (10 atoms, 5×5×5 k-mesh, 10×10×10 k-mesh for the density of states, spin-polarised): 22 s on 16 vCPUs (Intel Xeon).", "r²SCAN+SOC single point with density of states (10 atoms, 5×5×5 k-mesh, 10×10×10 k-mesh for the density of states): 32 s on 16 vCPUs (AMD EPYC).", "Together these used 2.4 vCPU-hours."]}}